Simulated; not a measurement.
{"film": "PtSi", "face": "PtSi(011)", "precursor": "Pt(acac)2", "co_reactants": ["SiH3CH3"], "abbreviations": {"Hacac": "acetylacetone (enol), C5H8O2", "acac": "acetylacetonate, C5H7O2"}, "about": "A calculated cycle of thermal atomic layer deposition (ALD), in growth on one face of the film itself, so it says nothing of nucleation on another material. Its values are calculated, and use a measurement only where they say so. The precursor and the process may never have been tried, and volatility wasn't calculated. * marks an adsorbed species, (g) a gas and (s) a solid. Formulas show which atoms are joined, and no multiple bonds.", "caveat": "In rev-vdW-DF2's tests of this slab with Cl, CO and an adatom, a finer k-mesh than the energies' moved an energy of adsorption by up to 0.02 eV (1.4%), and more held layers by 0.11 eV (9.7%), where the percentages are of those energies' mean size.", "series": ["Thermal ALD on PtSi(011) with SiH3CH3, in which the metal's precursor changes", "Thermal ALD on PtSi(011) from Pt(acac)2, in which the co-reactant changes", "Thermal ALD from Pt(acac)2 and SiH3CH3, in which the film or its face changes"], "conditions": "Pt(acac)2 at 10 Pa for 2 s, then SiH3CH3 at 100 Pa for 10 s, each followed by 5 s in vacuum.", "method": {"slab": "The slab was cut from the crystal at rev-vdW-DF2's lattice (a = 5.657, b = 3.626, c = 5.967 Å), and is 8.2 Å thick, with its lowest 50% of atoms held and Si outermost. In rev-vdW-DF2 it had the lowest surface energy of 37 endings of 9 low-index faces that aren't polar, each in its smallest cell, at chemical potentials midway between those of the film's equilibria with its two neighbouring solids.", "dft": "Plane-wave PAW DFT in our DFT code. Each adsorbed fragment and each step was calculated alone on a slab about 11 to 14 Å wide. Learned potentials proposed poses and paths, and rev-vdW-DF2 gave the structures and the adsorbates' harmonic vibrations. r²SCAN+rVV10, optB88-vdW and RPBE are single points on those. optB88-vdW is close kin to rev-vdW-DF2, so their agreement shows little. RPBE has no dispersion, and can leave a molecule unbound on those structures, which acts as a false barrier to its landing, so its kinetics means little for bulky precursors.", "network": "The steps were listed by rule: the loss of each ligand, the scissions of small fragments, chosen transfers of H and of ligands, and the ways to volatile products. A step outside that list may be faster. A metal complex or silane that any of our cycles doses is taken only in the pose in which it lands, even where a step makes it on the face. Some have a form that is lower by 0.2 to about 2 eV, so such a step can be far too slow. A larger ligand breaks down only by the one or two routes that a rough search with the learned potential PET-MAD found easiest, and takes H in one order. That choice matters: for one Ru precursor, adding other cycles' carbon fragments cut the growth 7 to 600 times, and the precursor's own deposition thousands of times.", "rates": "Harmonic transition-state theory, on the adsorbates' own modes less a saddle's lowest, with those under 50 cm⁻¹ raised to that, and ideal gases with their full entropy. There's no tunnelling, and equivalent paths count once. Diffusion and a molecule's landing in its adsorbed state are assumed to have no barrier. An atom joins or leaves a solid, with no barrier, as a bare adatom. On a flat face a lone one usually lies well above the solid, so the last ligand may leave more easily at a real step or island. A metal atom can also do so with one of the face's O, as at a kink, and in a further run with one halogen. Either can give etching, which may or may not be real. Where DFT's layers of a compound film's own elements, or of Al or Zn, gather into islands, atoms also pass straight between those and the solids, which can speed etching as well as growth, though a step's values are a lone adatom's. Other atoms first have to leave theirs.", "simulation": "Our own mean-field rate equations, with 15 sites a nm² and nothing fitted to measurements, ran from the clean face for up to 100 cycles. Residues can go on building up for thousands, so even a growth that isn't marked as still changing may later fall, or stop. By-products never return, one with a metal, Si or B but no C or H leaves no faster than its vapour pressure in that functional allows (where it isn't also a reactant, and the calculated solids and 100 Pa of O2 can make it up; RPBE's is often many powers of ten above the others', and can give false etching), and the face keeps its structure. In a cycle, residues stay on top and block the face, and a solid that their chemical potentials favour is only noted. The precursor was also run by itself, on the steps that all its cycles on this face share, and once more with its metal's carbides, nitrides, oxides and phosphides free to grow and one atomic layer of the film within reach. Any carbon of its own can also become graphite, with no barrier, in a third such run, and in no other. In those three its own O, and its N except on a nitride, are crowded as its other fragments are. No other solid has a surface of its own, so the model can miss the growth of an oxide that ends a real window. The cycles ended sooner only where they repeated exactly, or were very slow to integrate. Any others are marked as still changing if their deposit varied by over 5% plus 0.005 atoms a nm² in the last 30, unless they swing. A swing's mean can depend on the time steps. The metal and each calculated compound of the film's two elements can grow, with no barrier to nucleation or to mixing, though a bare metal atom reaches a compound only through its pure solid, and one atomic layer of the earlier film can react in each cycle, or in the whole of a reactant's run by itself. Many windows rest on that depth. Pt2Si3 is left out, as it's unstable to PtSi and Si at 300 °C in all four functionals. Si or B that nothing takes up stays adsorbed, so its dose limits itself by assumption. Bare foreign adatoms that are under 1e-20 a site name no solid, unless the face also holds islands of them, or bare carbon chains.", "crowding": "A fragment's binding weakens as in DFT's layers of it, or of one with the same two or more atoms other than H, and steeply beyond the densest, which a small cell can make too sharp for a large ligand. Any other, and NH3, is raised by the layer's spreading pressure times its van der Waals footprint, and if it's volatile by at most its binding. Any attraction in DFT's layers is left out, unless single atoms gather into islands. A gas with a calculated vapour pressure counts as volatile above 1e-4 Pa, a sharp switch that can itself start or stop the growth. Only this cycle's own layers lend their curves, so another cycle on this face may crowd the same fragment differently. A molecule that may lie on top of the layer takes almost no room, so one that evaporates slowly can pile up past a layer. A metal complex's saddle is raised as its reactants are, and any other by the mean of its two sides. There are no hydrogen bonds between unlike species, so NH3 and H2O are hindered too much. In 5678 of our rev-vdW-DF2 calculations of a fragment or a saddle in a layer of another, made after this rule was chosen, the mean rise was 0.52 eV, and 0.80 eV by this rule, whose mean error was 0.50 eV (77% of the rises' mean size). 40% of those layers were of O, CO, Cl or F, and 75% on pure metals. A full layer can jam, since a step's products need their whole size in it, which can give a false lack of growth. Growth can be very sensitive to those sizes: making one residue 7% smaller cut one cycle's a hundredfold, and giving fragments that differ only in H their own sizes, in place of one, moved some onsets by over 200 K, in several functionals alike. The model also assumes that H crowds only H, that bare metal atoms crowd only each other, that a co-reactant's own O, N, halogen, Si, B, Al or Zn species crowd only each other (but for O beside a halide or oxide precursor), and that all the rest crowd each other. In DFT's layers those groups do crowd each other. The assumption stands in for a real layer's defects and for reactions on top of it, so the groups' amounts can add up to more than a real face holds. One further run has a single group. Where a layer was calculated in two cells, and its lone fragment binds more strongly in the wider one than in the narrower, that gain is left out, as is any smaller repulsion."}, "checks_against_measurements": ["This model missed our pass mark against published processes (70% of each outcome right, and temperatures within 50 K, better than guessing their median and 75% in order). So did an earlier version, whose cases guided its changes. It ran at its own doses, on flat faces, and is fitted to no case, but wasn't built blind to any. Growth counted, self-limited or not, at any temperature that the paper tried, unless one foreign solid stayed favoured. The figures are rev-vdW-DF2's. Its new cases are too few for a pass. Of 6 processes that grew the metal, it grew it in 3, but all of those are just old cases with one more dose. In 6 that grew an oxide or a nitride, it grew no metal, but nothing else either. For 7 precursors, its temperatures of decomposition were a mean 219 K from the published ones (42% of the absolute temperature; +162 K with its sign), or 120 K (23%; +40 K) if their carbon can become graphite, against 85 K for guessing their median. Many of the published ones are only upper bounds, and one is disputed. On the old cases, which are no test of the changes, it grew the metal in 19 of the 24 that did (RPBE in 4, and rev-vdW-DF2 in 2 if every adsorbate crowds every other), and wrongly in 3 of the 11 that didn't. It was off by 78 K (16%; +58 K) in 18 lowest reported temperatures of growth, against 47 K for guessing, and by 267 K (50%; +255 K) in 8 of decomposition, or 126 K (24%; +37 K) with graphite, against 86 K. Temperatures outside 50 to 650 °C count as those ends, and without graphite 9 of the 15 precursors didn't decompose below 650 °C. Most of the processes that grew the metal burn the ligands of Ru, Rh or Ir, and none confirms the model's growth from a chloride, or of a silicide or an aluminide.", "Against the tabulated enthalpies of 26 whole reactions of 12 precursors (halides, carbonyls and RuO₄), for each molecule of precursor, the mean absolute error was 1.57 eV (47% of the mean size) in rev-vdW-DF2, 1.59 (47%) in r²SCAN+rVV10, 1.94 (57%) in optB88-vdW and 1.76 (52%) in RPBE. Every one was too far uphill in every method, so the methods' spread doesn't show this error. VASP repeated three of them in all but RPBE, and was a further 0.05 to 0.36 eV uphill (2% to 13% of the error). In rev-vdW-DF2, 93 differences between them of over 0.3 eV (5.1 on average) were 15% off, and 95% had the right sign. So rev-vdW-DF2 missed our pass mark (0.5 eV and 15%). For 3 that burn two precursors' ligands, the mean absolute error was 5.53 eV (8.9% of the mean size) in rev-vdW-DF2, 4.46 (7.1%) in r²SCAN+rVV10, 5.67 (9.1%) in optB88-vdW and 4.88 (7.8%) in RPBE. So rev-vdW-DF2 missed our pass mark (the same).", "Against 15 barriers of small molecules on Ru, Rh, Ir and NiAl, derived from measurements (three are those of functionals that match molecular beams, one of them RPBE), the mean absolute error was 0.41 eV (46% of the mean size) in rev-vdW-DF2, 0.50 (55%) in r²SCAN+rVV10, 0.35 (39%) in optB88-vdW and 0.16 (18%) in RPBE. On average rev-vdW-DF2 put the 7 from the gas 0.56 eV (77%) too low, the 5 splittings on the surface 0.29 eV (31%) too low and the 3 recombinations 0.28 eV (22%) too high. In rev-vdW-DF2, 29 differences between them of over 0.2 eV (0.87 on average) were 58% off, and 86% had the right sign. So rev-vdW-DF2 missed our pass mark (0.2 eV and 25%, with differences under 50% off and 85% right in sign). RPBE met it. Trends between faces are barely tested. No measured case had a halogen, a precursor or a large ligand, or was on Mo or a silicide.", "Against 9 binding energies of H, O and small molecules on Ru, Rh and Ir, derived from measurements, the mean absolute error was 0.33 eV (29% of the mean size) in rev-vdW-DF2, 0.49 (43%) in r²SCAN+rVV10, 0.33 (29%) in optB88-vdW and 0.29 (25%) in RPBE. In rev-vdW-DF2, all of them were too strong. RPBE's error is mostly that of NH₃ and two alkanes, which it binds too weakly or not at all. In rev-vdW-DF2, 7 differences between them of over 0.2 eV (0.61 on average) were 25% off, and 100% had the right sign. So rev-vdW-DF2 missed our pass mark (0.2 eV and 25%, with differences under 50% off and 85% right in sign). Trends between faces are barely tested. No measured case had a halogen, a precursor or a large ligand, or was on Mo or a compound."], "this_network": {"fragments": 68, "steps": {"with a saddle": 95, "with no saddle on their lowest proposed path": 2, "with an estimated top": 1, "dropped, since a fragment of theirs falls apart by itself": 1}, "layers": 15}, "how_steps_are_given": "Each functional's list is the reaction energy and the barrier (electronic, in eV), and log10 of the rate constant per second at 200, 300 and 400 °C. All are for the bare face, and count from reactants that lie apart, so crowding changes them. A rate is the constant times each reactant's coverage, and a landing's is for one site at its dose's pressure. The bonds and the prefactor are rev-vdW-DF2's, and the prefactor goes with the electronic barrier at 300 °C. The lists of fastest steps rank only scissions, chosen transfers and desorption, and not additions or most other reverse steps, which may be faster.", "cycle": {"simulation": "rev-vdW-DF2's at 400 °C", "outcome": "no growth of PtSi, with solid SiO2 favoured", "route": "A closed route for one unit of film, which doesn't run at any useful rate. It's pieced together from the commonest steps in any of that simulation's cycles, with a preference for taking up a co-reactant and for ordinary by-products.", "net": {"reaction": "Pt(acac)2(g) + SiH3CH3(g) → PtSi(s) + 2 CH3C(O)CHCCH2(g) + HCHO(g) + 2 H2(g) + H2O(g)", "electronic energy, and free energy at 200, 300 and 400 °C with each gas at 1 bar, in eV": {"rev-vdW-DF2": [2.88, -0.61, -1.24, -1.87], "r²SCAN+rVV10": [3.29, -0.2, -0.83, -1.46], "optB88-vdW": [3.05, -0.44, -1.07, -1.7], "RPBE": [2.51, -0.98, -1.61, -2.24]}, "agreement": "The functionals agree on the sign at 300 °C, where they differ by up to 0.78 eV, or 66% of its mean size.", "by_other_methods": {"about": "Enthalpy at 298 K, partly from measurement. The gases and the solid's free atoms are in each method, in Gaussians, with rev-vdW-DF2's vibrations. The atoms condense by their elements' measured enthalpies of sublimation (CRC Handbook, 2000), and a compound forms from its elements in rev-vdW-DF2. It has no spin–orbit coupling, whose lowering of a heavy atom would put deposition further downhill. No rate or simulation uses it. Against the tabulated enthalpies of 12 reductions of gaseous halides and oxides by H₂, the mean absolute error was 0.46 eV (20% of the mean size) in ωB97M-V, 0.55 (23%) in ωB97M(2) and 0.35 (15%) in CCSD(T). So ωB97M-V missed our pass mark (0.5 eV and 15%). On the 26 reactions by which the slabs' methods were checked, the mean absolute error was 0.72 eV (21% of the mean size) in ωB97M-V, 0.85 (25%) in ωB97M(2) and 0.32 (9.4%) in CCSD(T). On the 3 that burn ligands, the mean absolute error was 1.68 eV (2.7% of the mean size) in ωB97M-V, 1.68 (2.7%) in ωB97M(2) and 0.32 (2.1%) in CCSD(T) (on the 1 that gave a value). No scored case had Rh or Ir.", "enthalpy_at_25_°C_eV": {"CCSD(T)": 2.04, "ωB97M-V": 2.06, "ωB97M(2)": 2.52}}}, "doses": [{"dose": "Pt(acac)2", "sum": "Pt(acac)2(g) + Si* → PtSi(s) + 2 CH3C(O)CHCCH2(g) + H2(g) + 2 O*", "steps": [{"step": "Pt(acac)2(g) → Pt(acac)2*", "rev-vdW-DF2": [-2.11, 0.0, 3.6, 3.6, 3.5], "r²SCAN+rVV10": [-2.62, 0.0, 3.6, 3.6, 3.5], "optB88-vdW": [-2.31, 0.0, 3.6, 3.6, 3.5], "RPBE": [-0.41, 0.0, 2.7, 2.1, 1.7]}, {"step": "Pt(acac)2* → Pt(acac)* + acac*", "note": "Its top is the highest of several saddles.", "rev-vdW-DF2": [-3.31, 0.2, 9.6, 9.9, 10.1], "r²SCAN+rVV10": [-3.7, 0.18, 9.8, 10.1, 10.3], "optB88-vdW": [-3.17, 0.3, 8.6, 9.1, 9.4], "RPBE": [-2.72, 0.82, 3.0, 4.5, 5.5], "bonds_at_the_saddle": "Pt–O 2.01 Å", "log10_prefactor": 11.7}, {"step": "Pt(acac)* → Pt* + acac*", "rev-vdW-DF2": [0.43, 0.53, 7.5, 8.5, 9.2], "r²SCAN+rVV10": [0.45, 0.6, 6.8, 7.9, 8.7], "optB88-vdW": [0.39, 0.48, 8.0, 8.9, 9.6], "RPBE": [0.25, 0.52, 7.6, 8.6, 9.3], "bonds_at_the_saddle": "Pt–C 2.99 Å", "log10_prefactor": 13.2}, {"step": "acac* → CH3C(O)CHC(CH2)O* + H*", "times": "2", "rev-vdW-DF2": [-0.62, 0.39, 8.8, 9.3, 9.7], "r²SCAN+rVV10": [-0.81, 0.37, 9.1, 9.5, 9.9], "optB88-vdW": [-0.57, 0.42, 8.5, 9.1, 9.5], "RPBE": [-0.26, 0.7, 5.5, 6.6, 7.4], "bonds_at_the_saddle": "C–H 1.44 Å", "log10_prefactor": 12.8}, {"step": "CH3C(O)CHC(CH2)O* → CH3C(O)CHCCH2* + O*", "times": "2", "rev-vdW-DF2": [0.16, 1.34, -0.2, 2.3, 4.0], "r²SCAN+rVV10": [0.13, 1.38, -0.6, 2.0, 3.7], "optB88-vdW": [0.03, 1.33, 0.0, 2.5, 4.2], "RPBE": [-0.22, 1.09, 2.5, 4.5, 5.9], "bonds_at_the_saddle": "C–O 2.31 Å", "log10_prefactor": 14.1}, {"step": "CH3C(O)CHCCH2* → CH3C(O)CHCCH2(g)", "times": "2", "rev-vdW-DF2": [3.31, 3.31, -14.2, -8.3, -4.1], "r²SCAN+rVV10": [3.77, 3.77, -19.2, -12.4, -7.6], "optB88-vdW": [3.33, 3.33, -14.5, -8.5, -4.3], "RPBE": [2.27, 2.27, -3.2, 0.8, 3.6], "log10_prefactor": 20.8}, {"step": "2 H* → H2*", "rev-vdW-DF2": [1.66, -3.5, -0.6, 1.4], "r²SCAN+rVV10": [1.59, 1.9, -6.1, -2.7, -0.3], "optB88-vdW": [1.2, 1.7, -4.0, -1.0, 1.1], "RPBE": [1.2, 1.7, -3.9, -0.9, 1.2], "bonds_at_the_saddle": "H–H 0.98 Å", "log10_prefactor": 14.0}, {"step": "H2* → H2(g)", "rev-vdW-DF2": [0.05, 0.05, 11.8, 11.7, 11.6], "r²SCAN+rVV10": [0.05, 0.05, 11.8, 11.8, 11.7], "optB88-vdW": [0.07, 0.07, 11.6, 11.5, 11.5], "RPBE": [-0.01, 0.0, 12.4, 12.3, 12.1], "log10_prefactor": 12.2}, {"step": "Pt* → Pt(s)", "reaction_energy_eV": {"rev-vdW-DF2": -0.51, "r²SCAN+rVV10": -0.51, "optB88-vdW": -0.49, "RPBE": -0.42}}, {"step": "Pt(s) + Si* → PtSi(s)", "reaction_energy_eV": {"rev-vdW-DF2": -1.54, "r²SCAN+rVV10": -1.6, "optB88-vdW": -1.52, "RPBE": -1.53}}]}, {"dose": "SiH3CH3", "sum": "SiH3CH3(g) + 2 O* → HCHO(g) + H2(g) + H2O(g) + Si*", "steps": [{"step": "SiH3CH3(g) → SiH3CH3*", "rev-vdW-DF2": [-0.3, 0.0, 5.1, 5.0, 5.0], "r²SCAN+rVV10": [-0.33, 0.0, 5.1, 5.0, 5.0], "optB88-vdW": [-0.38, 0.0, 5.1, 5.0, 5.0], "RPBE": [0.17, 0.17, 1.1, 1.6, 2.0]}, {"step": "SiH3CH3* → SiH2CH3* + H*", "rev-vdW-DF2": [-1.36, 0.35, 8.5, 9.1, 9.5], "r²SCAN+rVV10": [-1.66, 0.23, 9.8, 10.1, 10.4], "optB88-vdW": [-1.3, 0.45, 7.5, 8.2, 8.8], "RPBE": [-1.32, 0.42, 7.7, 8.4, 9.0], "bonds_at_the_saddle": "Si–H 1.71 Å", "log10_prefactor": 12.2}, {"step": "SiH2CH3* → SiHCH3* + H*", "rev-vdW-DF2": [-0.24, 0.65, 5.6, 6.7, 7.5], "r²SCAN+rVV10": [-0.37, 0.69, 5.1, 6.3, 7.2], "optB88-vdW": [-0.16, 0.72, 4.8, 6.1, 7.0], "RPBE": [-0.13, 0.89, 3.0, 4.6, 5.7], "bonds_at_the_saddle": "Si–H 2.32 Å", "log10_prefactor": 12.4}, {"step": "SiHCH3* → SiCH3* + H*", "rev-vdW-DF2": [-0.48, 0.39, 9.0, 9.7, 10.1], "r²SCAN+rVV10": [-0.51, 0.46, 8.3, 9.1, 9.7], "optB88-vdW": [-0.45, 0.44, 8.5, 9.3, 9.8], "RPBE": [-0.47, 0.49, 7.9, 8.8, 9.4], "bonds_at_the_saddle": "Si–H 2.35 Å", "log10_prefactor": 13.1}, {"step": "SiCH3* → CH3* + Si*", "rev-vdW-DF2": [-0.32, 1.45, -1.9, 0.7, 2.6], "r²SCAN+rVV10": [-0.52, 1.53, -2.7, 0.0, 2.0], "optB88-vdW": [-0.29, 1.46, -2.1, 0.6, 2.5], "RPBE": [-0.4, 1.46, -2.0, 0.6, 2.5], "bonds_at_the_saddle": "C–Si 2.05 Å", "log10_prefactor": 13.4}, {"step": "CH3* → CH2* + H*", "rev-vdW-DF2": [0.87, 1.88, -6.5, -3.2, -0.9], "r²SCAN+rVV10": [0.83, 2.0, -7.8, -4.3, -1.8], "optB88-vdW": [0.9, 1.95, -7.2, -3.8, -1.4], "RPBE": [1.0, 2.07, -8.6, -4.9, -2.3], "bonds_at_the_saddle": "C–H 1.79 Å", "log10_prefactor": 13.3}, {"step": "CH2* + O* → HCHO*", "rev-vdW-DF2": [-0.21, 0.91, 4.2, 5.8, 7.0], "r²SCAN+rVV10": [-0.14, 0.94, 3.9, 5.6, 6.8], "optB88-vdW": [-0.14, 0.91, 4.2, 5.8, 7.0], "RPBE": [-0.31, 0.76, 5.8, 7.1, 8.1], "bonds_at_the_saddle": "C–O 2.35 Å", "log10_prefactor": 13.9}, {"step": "HCHO* → HCHO(g)", "rev-vdW-DF2": [2.01, 2.01, -3.0, 0.5, 2.9], "r²SCAN+rVV10": [2.35, 2.35, -6.7, -2.5, 0.4], "optB88-vdW": [2.01, 2.01, -3.1, 0.4, 2.9], "RPBE": [1.51, 1.51, 2.2, 4.8, 6.6], "log10_prefactor": 18.1}, {"step": "2 H* → H2*", "values": "as above"}, {"step": "H2* → H2(g)", "values": "as above"}, {"step": "H* + O* → OH*", "rev-vdW-DF2": [-0.42, 1.13, 1.7, 3.7, 5.2], "r²SCAN+rVV10": [-0.37, 1.33, -0.3, 2.0, 3.7], "optB88-vdW": [-0.32, 1.24, 0.6, 2.8, 4.4], "RPBE": [-0.47, 1.14, 1.7, 3.7, 5.1], "bonds_at_the_saddle": "O–H 1.67 Å", "log10_prefactor": 13.7}, {"step": "OH* + H* → H2O*", "rev-vdW-DF2": [1.58, 1.87, -7.1, -3.7, -1.3], "r²SCAN+rVV10": [1.81, 2.12, -9.7, -5.8, -3.1], "optB88-vdW": [1.65, 1.97, -8.1, -4.5, -2.0], "RPBE": [1.65, 2.0, -8.4, -4.8, -2.2], "bonds_at_the_saddle": "O–H 1.25 Å", "log10_prefactor": 12.8}, {"step": "H2O* → H2O(g)", "rev-vdW-DF2": [0.53, 0.53, 10.4, 11.2, 11.7], "r²SCAN+rVV10": [0.71, 0.71, 8.5, 9.7, 10.4], "optB88-vdW": [0.5, 0.5, 10.7, 11.5, 12.0], "RPBE": [0.16, 0.16, 13.0, 13.1, 13.1], "log10_prefactor": 15.9}]}]}, "competing_reactions": {"fastest_steps_of_each_reactant_and_ligand": {"Pt(acac)2*": [{"step": "Pt(acac)2* → Pt(acac)* + acac*", "values": "as above"}, {"step": "Pt(acac)2* → Pt(CH3C(O)CHC(CH2)O)(acac)* + H*", "rev-vdW-DF2": [-2.68, 0.94, 2.6, 4.0, 5.0], "r²SCAN+rVV10": [-3.15, 0.92, 2.8, 4.2, 5.2], "optB88-vdW": [-2.63, 1.07, 1.3, 2.9, 4.1], "RPBE": [-2.43, 1.63, -4.7, -2.0, -0.1], "bonds_at_the_saddle": "C–H 1.59 Å", "log10_prefactor": 12.3}, {"step": "Pt(acac)2* + H* → Pt(acac)* + Hacac*", "note": "Its top is the highest of several saddles.", "rev-vdW-DF2": [-2.72, -1.0, 1.2, 2.7], "r²SCAN+rVV10": [-2.95, 1.38, -2.6, -0.2, 1.6], "optB88-vdW": [-2.54, 1.33, -2.1, 0.3, 1.9], "RPBE": [-2.01, 1.97, -8.9, -5.3, -2.8], "bonds_at_the_saddle": "Pt–O 2.03 Å, O–H 2.60 Å", "log10_prefactor": 12.0}, {"step": "Pt(acac)2* → Pt(acac)2(g)", "rev-vdW-DF2": [2.11, 2.11, -4.2, -0.4, 2.3], "r²SCAN+rVV10": [2.62, 2.62, -9.6, -4.8, -1.5], "optB88-vdW": [2.31, 2.31, -6.3, -2.1, 0.8], "RPBE": [0.41, 0.41, 13.0, 13.1, 13.1], "log10_prefactor": 18.2}], "SiH3CH3*": [{"step": "SiH3CH3* → SiH3CH3(g)", "rev-vdW-DF2": [0.3, 0.3, 12.0, 12.4, 12.6], "r²SCAN+rVV10": [0.33, 0.33, 11.7, 12.2, 12.4], "optB88-vdW": [0.38, 0.38, 11.1, 11.7, 12.0], "RPBE": [-0.17, 0.0, 13.0, 13.1, 13.1], "log10_prefactor": 15.0}, {"step": "SiH3CH3* → SiH2CH3* + H*", "values": "as above"}, {"step": "SiH3CH3* → SiH3* + CH3*", "rev-vdW-DF2": [-1.41, -1.2, 0.9, 2.5], "r²SCAN+rVV10": [-1.71, 1.16, -0.5, 1.6, 3.0], "optB88-vdW": [-1.35, 1.33, -2.3, 0.1, 1.7], "RPBE": [-1.36, 1.54, -4.6, -1.8, 0.1], "bonds_at_the_saddle": "C–Si 2.43 Å", "log10_prefactor": 11.7}], "acac*": [{"step": "acac* → CH3C(O)CHC(CH2)O* + H*", "values": "as above"}]}, "the_precursor_alone": {"about": "One dose and purge of the precursor on the clean face at 400 °C, in rev-vdW-DF2's simulation.", "gases_given_off_less_taken_up_per_nm2": {"H2(g)": 3.3, "Pt(acac)2(g)": -1.7, "CH3C(O)CHCCH2(g)": 1.4, "CH2CCHCCH(g)": 0.72, "CH2CHCHCCH2(g)": 0.052, "H2O(g)": 0.0069}, "left_on_each_nm2": {"O*": 3.7, "CH2C(O)CHC(CH2)O*": 0.83, "CHCCHCCH*": 0.4, "H*": 0.21, "OH*": 0.21, "CH2CCHCCH*": 0.079}, "one_of_its_routes": "5 PtSi(s) + Pt(acac)2(g) → Pt6Si5(s) + 2 CH3C(O)CHCCH2(g) + H2(g) + 2 O*", "steps": [{"step": "Pt(acac)2(g) → Pt(acac)2*", "values": "as above"}, {"step": "Pt(acac)2* → Pt(acac)* + acac*", "values": "as above"}, {"step": "Pt(acac)* → Pt* + acac*", "values": "as above"}, {"step": "acac* → CH3C(O)CHC(CH2)O* + H*", "times": "2", "values": "as above"}, {"step": "CH3C(O)CHC(CH2)O* → CH3C(O)CHCCH2* + O*", "times": "2", "values": "as above"}, {"step": "CH3C(O)CHCCH2* → CH3C(O)CHCCH2(g)", "times": "2", "values": "as above"}, {"step": "2 H* → H2*", "values": "as above"}, {"step": "H2* → H2(g)", "values": "as above"}, {"step": "Pt* → Pt(s)", "values": "as above"}, {"step": "6 PtSi(s) → Pt6Si5(s) + Si*", "reaction_energy_eV": {"rev-vdW-DF2": 0.8, "r²SCAN+rVV10": 0.7, "optB88-vdW": 0.73, "RPBE": 0.7}}, {"step": "Pt(s) + Si* → PtSi(s)", "values": "as above"}]}, "by_thermodynamics": {"about": "Each reactant's most favourable overall reaction by itself or with the film, whatever its rate, among the calculated solids and this network's gases, by rev-vdW-DF2's free energy at 300 °C.", "Pt(acac)2": {"reaction": "5 PtSi(s) + Pt(acac)2(g) → 3 Pt2Si(s) + 2 SiO2(s) + 13/2 C(s) + 7/2 CH4(g)", "electronic energy, and free energy at 200, 300 and 400 °C with each gas at 1 bar, in eV": {"rev-vdW-DF2": [-13.15, -14.18, -14.36, -14.52], "r²SCAN+rVV10": [-14.5, -15.54, -15.71, -15.87], "optB88-vdW": [-13.81, -14.85, -15.02, -15.18], "RPBE": [-11.57, -12.6, -12.78, -12.94]}, "agreement": "The functionals agree on the sign at 300 °C, where they differ by up to 2.93 eV, or 20% of its mean size."}, "SiH3CH3": {"reaction": "SiH3CH3(g) → SiC(s) + 3 H2(g)", "electronic energy, and free energy at 200, 300 and 400 °C with each gas at 1 bar, in eV": {"rev-vdW-DF2": [-0.01, -1.2, -1.38, -1.57], "r²SCAN+rVV10": [0.08, -1.11, -1.29, -1.48], "optB88-vdW": [0.03, -1.17, -1.35, -1.53], "RPBE": [0.6, -0.59, -0.77, -0.96]}, "agreement": "The functionals agree on the sign at 300 °C, where they differ by up to 0.61 eV, or 51% of its mean size."}}, "decomposition_in_the_gas": {"method": "Single points in Gaussian bases in our DFT code, on PBE0-D3(BJ) structures, for the single steps that a search with the learned potential OrbMol-v2 found likeliest. Saddles have transition-state theory's rates, and bonds that break without one a ceiling, from rejoining at every collision. The rates are for 10 Pa of the vapour in 100 Pa of N2, and are forward ones alone, so less is lost where the products rejoin. Surfaces, chains and routes of several steps aren't counted, and can be far faster. Against 5 measured rates of silanes' and aluminium alkyls' eliminations at high pressure, the rates were off by a mean factor of 18.1 in ωB97M-V, 19.8 in PBE0-D3(BJ) and 86.0 in r²SCAN-D4. As free-energy barriers, in ωB97M-V, 8 differences between them of over 0.2 eV (0.68 on average) were 29% off, and 100% had the right sign. So ωB97M-V missed our pass mark (tenfold, with differences under 50% off and 85% right in sign). No transition metal's rate was checked, nor the slowing at low pressure. These rates aren't in the simulation.", "Pt(acac)2": {"fastest_at_400_°C": "Pt(acac)2 → Pt(acac)(CH3) + CH3C(O)CHCO", "log10 of a ceiling on the calculated channels' forward rate per second at 200, 300 and 400 °C": {"ωB97M-V": [-11.1, -5.2, -1.1], "PBE0-D3(BJ)": [-12.0, -6.0, -1.7], "r²SCAN-D4": [-11.6, -5.7, -1.6], "ωB97M(2)": [-12.4, -6.3, -2.0], "CCSD(T)": [-11.7, -5.7, -1.5]}}, "SiH3CH3": {"fastest_at_400_°C": "SiH3CH3 → SiHCH3 + H2", "doubts": ["This molecule is one of the check's. At 915 °C and high pressure, ωB97M-V's rate for single molecules is 1.8 times too slow."], "log10 of the calculated channels' forward rate per second at 200, 300 and 400 °C": {"ωB97M-V": [-14.1, -9.2, -5.7], "PBE0-D3(BJ)": [-12.9, -8.2, -4.9], "r²SCAN-D4": [-12.6, -7.9, -4.7], "ωB97M(2)": [-15.1, -10.0, -6.4], "CCSD(T)": [-14.6, -9.5, -6.0]}}}}, "simulated_growth": {"about": "Simulated every 25 °C. Growth is the metal's atoms a nm² in the last cycle, and counts from 0.15. It's unlimited, as in chemical vapour deposition, if it's over 30 or if a dose of the precursor by itself still deposits over a quarter as much after 200 to 1,900 s of it, on the shared steps, which lack any traps or routes that this cycle's add. That deposit may then still be changing, by tenfold or more. What one reactant deposits otherwise is named at about that share, and etching is a net loss of the metal. Such rates assume an endless supply of gas. Self-limited growth needn't be saturated, since the cycle may clear the residues that stop a reactant by itself. A window is where growth is self-limited, the metal's share of the deposit is within 9 at.% of the film's, the precursor doesn't go on depositing with its residues, and no foreign solid is named. One is named only if it's favoured at the end of every dose (in unlimited growth, of the precursor's), among the elements and the incomplete set of compounds, nearly all binary, that were calculated. The face also has to hold over one atom a nm² of each of its foreign elements, even if only in whole ligands, so a solid may be favoured within a window too. Of several, the one that gains most for each of its atoms is named, though another may be more stable. All four functionals put every checked deposition from a halide, a carbonyl or RuO4 too far uphill, by about half of its enthalpy's mean size, so a lack of growth, or etching, may be false even where they agree.", "doubt": "The precursor's carbon has no sink in the model's main runs, so any that stays shuts the face, and limits the growth by assumption. A lack of deposition by the precursor alone, or a window's upper end, is therefore no sign that it's stable. In the other limit, if its carbon can also become graphite with no barrier, which may be too easy, the precursor alone still stops up to 650 °C in rev-vdW-DF2. Other residues, or fragments that don't reach bare C, can still shut the face, so that is no sign of stability either. Near or below the simulated amounts of O* and Si*, DFT's layers rebuild the face or react, so their saturation is unsure, and a real face may go on reacting.", "rev-vdW-DF2": {"outcomes": {"50 to 200 °C": "no growth of PtSi, with solid SiO2 favoured", "225 to 300 °C": "no growth of PtSi, with solid C favoured", "325 to 650 °C": "no growth of PtSi, with solid SiO2 favoured"}, "°C": [100, 150, 200, 250, 300, 350, 400], "Pt in a cycle": [0, 0, 0, 0, 0.029, 0.025, 0], "Si in a cycle": [0, 0, 0, 0, 0.029, 0.025, 0], "Pt from the precursor alone, with no sink for its carbon": [0, 0, 0, 0, 0, 0, 0], "Pt from the precursor alone, if its residues can form solids, and its carbon graphite, with no barrier": [0, 0, 0, 0, 0, 0, 0], "still_changing_in_the_last_cycle": "275 to 300 and 350 to 425 °C", "earlier_cycles_that_did_grow_where_the_last_doesn't,_if_ten_or_more": {"325 °C": 15, "350 °C": 13}, "C left in broken ligands by its first dose": [14, 14, 13, 13, 13, 11, 6.7], "at_400_°C_where_the_cycles_give_no_growth": {"left_on_each_nm2": {"Si*": 16, "O*": 10, "CH2C(O)CHC(CH2)O*": 0.18}, "most_limiting_step": "The face is still slowly filling with C and O, of which the doses remove less than they bring."}}, "r²SCAN+rVV10": {"outcomes": {"50 to 650 °C": "no growth of PtSi, with solid SiO2 favoured"}, "°C": [100, 150, 200, 250, 300, 350, 400], "Pt in a cycle": [0, 0, 0, 0, 0, 0, 0], "Si in a cycle": [0, 0, 0, 0, 0, 0, 0], "Pt from the precursor alone, with no sink for its carbon": [0, 0, 0, 0, 0, 0, 0], "Pt from the precursor alone, if its residues can form solids, and its carbon graphite, with no barrier": [0, 0, 0, 0, 0, 0, 0], "still_changing_in_the_last_cycle": "375 °C", "C left in broken ligands by its first dose": [19, 17, 16, 15, 14, 14, 11], "at_400_°C_where_the_cycles_give_no_growth": {"left_on_each_nm2": {"Si*": 16, "O*": 7.1, "CH2C(O)CHC(CH2)O*": 1.5}, "most_limiting_step": "The face is still slowly filling with O, of which the doses remove less than they bring."}}, "optB88-vdW": {"outcomes": {"50 to 200 °C": "no growth of PtSi, with solid SiO2 favoured", "225 to 275 °C": "no growth of PtSi, with solid C favoured", "300 to 650 °C": "no growth of PtSi, with solid SiO2 favoured"}, "°C": [100, 150, 200, 250, 300, 350, 400], "Pt in a cycle": [0, 0, 0, 0, 0.031, 0, 0], "Si in a cycle": [0, 0, 0, 0, 0.031, 0, 0], "Pt from the precursor alone, with no sink for its carbon": [0, 0, 0, 0, 0, 0, 0], "Pt from the precursor alone, if its residues can form solids, and its carbon graphite, with no barrier": [0, 0, 0, 0, 0, 0, 0], "still_changing_in_the_last_cycle": "300 to 350 °C", "earlier_cycles_that_did_grow_where_the_last_doesn't,_if_ten_or_more": {"350 °C": 13}, "C left in broken ligands by its first dose": [19, 17, 16, 14, 13, 10, 5.0], "at_400_°C_where_the_cycles_give_no_growth": {"left_on_each_nm2": {"Si*": 16, "O*": 11, "CH2C(O)CHC(CH2)O*": 0.068}, "most_limiting_step": "CH3C(O)CHC(CH2)O* → CH3C(O)CHCCH2* + O*, in the dose and purge of SiH3CH3. Its barrier on the bare face is 1.33 eV. Made ten times faster both ways, it raises the growth a few cycles later from 2.6e-05 to 3.9e-05, the most of 1 tried that pile up no residue. Over the last 20 of 200 more cycles the mean growth is 3.6e-05 with that haste, and 4.2e-06 without."}}, "RPBE": {"outcomes": {"50 to 225 °C": "no growth of PtSi", "250 to 350 °C": "no growth of PtSi, with solid C favoured", "375 to 650 °C": "no growth of PtSi"}, "°C": [100, 150, 200, 250, 300, 350, 400], "Pt in a cycle": [0, 0, 0, 0, 0, 0, 0], "Si in a cycle": [0, 0, 0, 0, 0, 0, 0], "Pt from the precursor alone, with no sink for its carbon": [0, 0, 0, 0, 0, 0, 0], "Pt from the precursor alone, if its residues can form solids, and its carbon graphite, with no barrier": [0, 0, 0, 0, 0, 0, 0], "C left in broken ligands by its first dose": [0, 0, 0, 0, 0, 0, 0], "at_400_°C_where_the_cycles_give_no_growth": {"left_on_each_nm2": {"Si*": 10, "CH3*": 0.065}, "most_limiting_step": "Pt(acac)2* → Pt(acac)* + acac*, in the dose and purge of Pt(acac)2. Its barrier on the bare face is 0.82 eV. Made ten times faster both ways, it raises the growth a few cycles later from 3e-05 to 0.0003, the most of 29 tried that pile up no residue. Over the last 20 of 200 more cycles the mean growth is 0.0003 with that haste, and 3e-05 without."}}, "rev-vdW-DF2, if every adsorbate crowds every other": {"50 to 400 °C": "no growth of PtSi, with solid SiO2 favoured", "425 to 475 °C": "self-limited growth, with solid SiO2 favoured", "500 to 600 °C": "no growth of PtSi, with solid SiO2 favoured", "625 to 650 °C": "no growth of PtSi"}}, "one_simulated_cycle": {"about": "Cycle 100 of rev-vdW-DF2's simulation at 400 °C, on each nm². Only the largest amounts are given.", "doses": [{"dose": "Pt(acac)2", "gases_given_off_less_taken_up": {}, "left_after_its_purge": {"Si*": 16, "O*": 10, "CH2C(O)CHC(CH2)O*": 0.18}, "change_in_solids": {}}, {"dose": "SiH3CH3", "gases_given_off_less_taken_up": {}, "left_after_its_purge": {"Si*": 16, "O*": 10, "CH2C(O)CHC(CH2)O*": 0.18}, "change_in_solids": {}}], "atoms_still_piling_up_in_each_cycle": {"C": 0.0074, "H": 0.0069}}, "simulated_window_up_to_400_°C": {"rev-vdW-DF2": "none", "r²SCAN+rVV10": "none", "optB88-vdW": "none", "RPBE": "none", "agreement": "No functional has one.", "rev-vdW-DF2, if every adsorbate crowds every other": "none"}}